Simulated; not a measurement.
{"formula": "TiCoSn", "space_group": "F-43m", "property": "relaxed structure and ground state", "method": {"name": "optB88-vdW", "program": "VASP 6.6.1", "in_general": "The crystal is relaxed with density functional theory in VASP, a plane-wave PAW code, using optB88-vdW, a nonlocal van der Waals functional, with spin. DFT starts from a learned potential's guess (PET-MAD or PET-OMat) where that lies near the starting structure, and from the starting structure too where the guess goes far. A few collinear magnetic orders are tried wherever a moment survives, and the relaxation keeps the starting symmetry unless such an order lowers it. All this is at 0 K, for perfectly ordered crystals, without zero-point energy, spin–orbit coupling or a Hubbard U. VASP gives the energies, forces and stresses, and our own optimiser moves the atoms and the cell, with the stress corrected for the finite cutoff.", "caveats": ["This functional's exchange is a GGA's, which makes a magnetic insulator's gap far too narrow, or closes it. In our test rev-vdW-DF2 gave NiCl₂ 1.0 eV, where HSE06 gave 4.2."]}, "notes": ["This functional's exchange is a GGA's, which makes a magnetic insulator's gap far too narrow, or closes it. In our test rev-vdW-DF2 gave NiCl₂ 1.0 eV, where HSE06 gave 4.2."], "caution": "Some of these results are doubtful; see the notes after them.", "structure": {"cell": {"a": 5.936}, "sites": [["Ti", "4a", 0, 0, 0], ["Co", "4c", 0.25, 0.25, 0.25], ["Sn", "4b", 0.5, 0.5, 0.5]], "relaxed_in": "optB88-vdW", "starting_structure": "a calculated one from the Materials Project", "before_relaxation": {"space_group": "F-43m", "cell": {"a": 5.951}, "sites": [["Ti", "4a", 0, 0, 0], ["Co", "4c", 0.25, 0.25, 0.25], ["Sn", "4b", 0.5, 0.5, 0.5]]}}, "values": {"volume_Å3_per_atom": 17.43, "density_g_per_cm3": 7.16, "formation_energy_eV_per_atom": -0.345, "band_gap_eV": 0.0, "magnetic_order": "ferromagnetic", "net_spin_moment_μB_per_formula_unit": 0.78, "largest_atomic_spin_moment_μB": 0.32}, "notes_on_the_results": {"notes": ["Relaxed TiCoSn: space group F-43m, 3 atoms in the primitive cell, 17.43 Å³ per atom, 7.16 g/cm³", "Neighbours: Ti has 4 Co at 2.57 Å and 6 Sn at 2.97 Å. Co has 4 Sn at 2.57 Å and 4 Ti at 2.57 Å. Sn has 4 Co at 2.57 Å and 6 Ti at 2.97 Å.", "Formation energy: −0.345 eV per atom, from hcp Ti (space group P6_3/mmc), ferromagnetic hcp Co (space group P6_3/mmc) and grey Sn (space group Fd-3m).", "Magnetism: ferromagnetic, with a net moment of 0.78 μB per formula unit (μ₀M = 0.175 T). The moments within atomic spheres, whose radii are about 0.4 of each atom's shortest bond and so grow with it, are Ti 0.26, Co 0.32 μB. DFT often gives a metal weak moments that the real one lacks, so these may not be real.", "This is the lowest state found from five collinear starts. On the structure relaxed from parallel spins, rougher runs with fewer k-points give the states these energies in meV per Ti or Co atom: parallel, −4.2; no moments, 0. With each relaxed and with the full k-points, the best other state lies 4.3 meV per Ti or Co atom higher.", "Band gap (optB88-vdW): none, so it is a metal. The density of states at the Fermi level, averaged over about 0.1 eV, is 1.67 per eV per atom. Its spin polarisation is 42%, in favour of the minority spin. It isn't a half-metal: the majority spin has a gap of 0.83 eV, but the Fermi level lies 0.12 eV below it."]}, "run_times": {"this_calculation": ["The learned potential PET-OMat, first guess at the structure, which DFT may not use (3 atoms): 9 s on 4 vCPUs (AMD EPYC).", "VASP, optB88-vdW single point, 19 runs (light settings): from 19 s (3 atoms, 432 k-points) to 3.0 min (6 atoms, 256 k-points, spin-polarised) on 16 vCPUs, summing to 24 min.", "The learned potential PET-OMat, finite-difference Hessian to precondition DFT's relaxation, 10 runs (3 atoms): 8 to 12 s each on 4 vCPUs (AMD EPYC), summing to 93 s.", "VASP, optB88-vdW relaxation, 11 runs (3 atoms): from 2.0 min (7×7×7 k-mesh, spin-polarised, 3 steps) to 12 min (13×13×13 k-mesh, spin-polarised, 3 steps) on 16 vCPUs, summing to 59 min.", "VASP, optB88-vdW single point with band energies (3 atoms, 13×13×13 k-mesh, bands at 99 k-points, spin-polarised): 2.9 min on 16 vCPUs (Intel Xeon).", "Together these used 23 vCPU-hours."]}}